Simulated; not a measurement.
{"formula": "YNiSb", "space_group": "F-43m", "property": "formation and cohesive energy", "units": {"formation energy": "eV per atom", "cohesive energy": "eV per atom"}, "notes": ["The measured volume is a single paper's, mostly at room temperature, and other papers' can differ from it by 1 or 2%.", "These energies are for 0 K, without zero-point motion, and without spin–orbit coupling unless their method names it.", "The starting structure is a measured one from the Crystallography Open Database, with 3 atoms in the primitive cell.", "A method without structure_from relaxed the crystal itself. Its time sums all of its runs on this crystal, with any search of magnetic orders. A method with structure_from starts from that ground state, whose runs its time leaves out, and so does one with relaxed_again_from, which then relaxes the crystal by its own method. Runs on elements and free atoms, which many crystals share, are mostly left out too. Machines differ, so like runs' times can differ severalfold. K-points are counted before symmetry."], "notes_on_several_methods": [{"methods": ["HSE06", "HSE06+D3", "HSEsol", "PBE0", "r²SCAN0", "r²SCANh", "HSE06, corrected for spin–orbit coupling"], "note": "Elemental Ni's magnetic order and energy are in doubt, since its d orbitals have several states. In our tests in HSE06, a ferromagnet of lower symmetry lay 0.05 eV per atom below the cubic one that was compared."}], "calculated": {"the local density approximation": [{"method": "LDA", "program": "our DFT code", "notes": ["Its PAW files were made for PBE, and in tests two programs' LDA formation energies typically differed by 0.01 eV per atom, and by 0.02 in oxides."], "values": {"formation energy": -0.989}, "volume_above_measured_percent": -4.7, "vCPU_hours": 0.024, "longest_run": "Our DFT code, LDA relaxation (3 atoms, 7×7×7 k-mesh, 4 steps): 6 s on 4 vCPUs (Intel Xeon)"}], "GGAs": [{"method": "BLYP", "program": "our DFT code", "values": {"formation energy": -0.892}, "volume_above_measured_percent": 7.8, "vCPU_hours": 0.027, "longest_run": "Our DFT code, BLYP relaxation (3 atoms, 7×7×7 k-mesh, 6 steps): 5 s on 4 vCPUs (AMD EPYC)"}, {"method": "PBE", "program": "VASP 6.6.1", "values": {"formation energy": -0.908}, "volume_above_measured_percent": 2.6}, {"method": "PBE", "program": "our DFT code", "values": {"formation energy": -0.909}, "volume_above_measured_percent": 2.4, "vCPU_hours": 0.024, "longest_run": "Our DFT code, PBE relaxation (3 atoms, 7×7×7 k-mesh, 4 steps): 6 s on 4 vCPUs (Intel Xeon)"}, {"method": "PBEsol", "program": "our DFT code", "values": {"formation energy": -0.951}, "volume_above_measured_percent": -2.0, "vCPU_hours": 0.026, "longest_run": "Our DFT code, PBEsol relaxation (3 atoms, 7×7×7 k-mesh, 5 steps): 7 s on 4 vCPUs (Intel Xeon)"}, {"method": "PBEsol", "program": "VASP 6.6.1", "values": {"formation energy": -0.948}, "volume_above_measured_percent": -2.0}, {"method": "revPBE", "program": "our DFT code", "values": {"formation energy": -0.889}, "volume_above_measured_percent": 4.4, "vCPU_hours": 0.023, "longest_run": "Our DFT code, revPBE single point (3 atoms, 5×5×5 k-mesh, spin-polarised): 4 s on 4 vCPUs (Intel Xeon)"}, {"method": "RPBE", "program": "our DFT code", "values": {"formation energy": -0.882}, "volume_above_measured_percent": 5.2, "vCPU_hours": 0.031, "longest_run": "Our DFT code, RPBE relaxation (3 atoms, 7×7×7 k-mesh, 7 steps): 10 s on 4 vCPUs (Intel Xeon)"}], "GGAs with dispersion forces": [{"method": "BEEF-vdW", "program": "VASP 6.6.1", "values": {"formation energy": -0.879}, "volume_above_measured_percent": 4.0}, {"method": "optB86b-vdW", "program": "VASP 6.6.1", "values": {"formation energy": -0.935}, "volume_above_measured_percent": 0.0}, {"method": "PBE+D3", "program": "our DFT code", "values": {"formation energy": -0.947}, "volume_above_measured_percent": -1.4, "vCPU_hours": 0.022, "longest_run": "Our DFT code, PBE+D3 single point (3 atoms, 5×5×5 k-mesh, spin-polarised): 4 s on 4 vCPUs (Intel Xeon)"}, {"method": "rev-vdW-DF2", "program": "VASP 6.6.1", "values": {"formation energy": -0.934}, "volume_above_measured_percent": 0.6}, {"method": "revPBE+D3", "program": "our DFT code", "values": {"formation energy": -0.947}, "volume_above_measured_percent": -2.9, "vCPU_hours": 0.023, "longest_run": "Our DFT code, revPBE+D3 single point (3 atoms, 5×5×5 k-mesh, spin-polarised): 4 s on 4 vCPUs (Intel Xeon)"}, {"method": "rVV10", "program": "VASP 6.6.1", "values": {"formation energy": -0.848}, "volume_above_measured_percent": 4.7}, {"method": "vdW-DF-cx", "program": "VASP 6.6.1", "values": {"formation energy": -0.943}, "volume_above_measured_percent": -1.4}, {"method": "vdW-DF2", "program": "VASP 6.6.1", "values": {"formation energy": -0.832}, "volume_above_measured_percent": 11.2}, {"method": "vdW-DF3-opt2", "program": "VASP 6.6.1", "values": {"formation energy": -0.938}, "volume_above_measured_percent": 0.2}], "meta-GGAs": [{"method": "LAK", "program": "VASP 6.6.1", "values": {"formation energy": -0.853}, "volume_above_measured_percent": 5.4, "notes_on_the_results": {"notes": ["Its formation energy is from hcp Y (space group P6_3/mmc, ferromagnetic in LAK, unlike the real metal), ferromagnetic fcc Ni (space group Fm-3m) and rhombohedral Sb (space group R-3m)."]}}, {"method": "MS2", "program": "VASP 6.6.1", "values": {"formation energy": -0.895}, "volume_above_measured_percent": -0.6, "notes_on_the_results": {"notes": ["Its formation energy is from hcp Y (space group P6_3/mmc, ferromagnetic in MS2, unlike the real metal), ferromagnetic fcc Ni (space group Fm-3m) and rhombohedral Sb (space group R-3m)."]}}, {"method": "revTPSS", "program": "VASP 6.6.1", "notes": ["In our tests this functional took one or more elements, which it isn't run on, to energies that seem too low by over 0.1 eV per atom. A compound could do the same."], "values": {"formation energy": -0.911}, "volume_above_measured_percent": -1.2}, {"method": "r²SCAN", "program": "our DFT code", "values": {"formation energy": -0.99, "cohesive energy": 4.76}, "volume_above_measured_percent": 0.9, "vCPU_hours": 0.037, "longest_run": "Our DFT code, r²SCAN relaxation (3 atoms, 7×7×7 k-mesh, 4 steps): 9 s on 4 vCPUs (Intel Xeon)", "notes_on_the_results": {"notes": ["Its formation energy is from hcp Y (space group P6_3/mmc, ferromagnetic in r²SCAN, unlike the real metal; the moments lower it by about 40 meV per atom), ferromagnetic fcc Ni (space group Fm-3m) and rhombohedral Sb (space group R-3m)."]}}, {"method": "r²SCAN", "program": "ABINIT 10.8.3", "values": {"formation energy": -0.993}, "volume_above_measured_percent": 1.1, "notes_on_the_results": {"notes": ["Its formation energy is from hcp Y (space group P6_3/mmc, ferromagnetic in r²SCAN, unlike the real metal; the moments lower it by about 40 meV per atom), ferromagnetic fcc Ni (space group Fm-3m) and rhombohedral Sb (space group R-3m)."]}}, {"method": "r²SCAN+D3", "program": "our DFT code", "values": {"formation energy": -1.011}, "volume_above_measured_percent": -0.8, "vCPU_hours": 0.041, "longest_run": "Our DFT code, r²SCAN+D3 single point (3 atoms, 5×5×5 k-mesh, spin-polarised): 8 s on 4 vCPUs (Intel Xeon)", "notes_on_the_results": {"notes": ["Its formation energy is from hcp Y (space group P6_3/mmc, ferromagnetic in r²SCAN+D3, unlike the real metal; the moments lower it by about 40 meV per atom), ferromagnetic fcc Ni (space group Fm-3m) and rhombohedral Sb (space group R-3m)."]}}, {"method": "r²SCAN+D4", "program": "our DFT code", "values": {"formation energy": -0.996}, "volume_above_measured_percent": -0.1, "vCPU_hours": 0.037, "longest_run": "Our DFT code, r²SCAN+D4 relaxation (3 atoms, 7×7×7 k-mesh, 4 steps): 10 s on 4 vCPUs (Intel Xeon)", "notes_on_the_results": {"notes": ["Its formation energy is from hcp Y (space group P6_3/mmc, ferromagnetic in r²SCAN+D4, unlike the real metal; the moments lower it by about 40 meV per atom), ferromagnetic fcc Ni (space group Fm-3m) and rhombohedral Sb (space group R-3m)."]}}, {"method": "r²SCAN+rVV10", "program": "our DFT code", "values": {"formation energy": -0.997, "cohesive energy": 5.01}, "volume_above_measured_percent": -0.3, "vCPU_hours": 0.066, "longest_run": "Our DFT code, r²SCAN+rVV10 relaxation (3 atoms, 7×7×7 k-mesh, 4 steps): 15 s on 4 vCPUs (Intel Xeon)", "notes_on_the_results": {"notes": ["Its formation energy is from hcp Y (space group P6_3/mmc, ferromagnetic in r²SCAN+rVV10, unlike the real metal; the moments lower it by about 40 meV per atom), ferromagnetic fcc Ni (space group Fm-3m) and rhombohedral Sb (space group R-3m)."]}}, {"method": "r²SCAN+rVV10, corrected for spin–orbit coupling", "program": "our DFT code", "structure_from": "r²SCAN+rVV10", "spin_orbit_shift_from": {"formation energy": "r²SCAN+rVV10+SOC in our DFT code"}, "values": {"formation energy": -0.995}, "vCPU_hours": 0.017, "longest_run": "Our DFT code, r²SCAN+rVV10+SOC single point with band energies (3 atoms, 6×6×6 k-mesh, bands at 10 k-points): 15 s on 4 vCPUs (Intel Xeon)", "notes_on_the_results": {"notes": ["Its formation energy is from hcp Y (space group P6_3/mmc, ferromagnetic in r²SCAN+rVV10, unlike the real metal; the moments lower it by about 40 meV per atom), ferromagnetic fcc Ni (space group Fm-3m) and rhombohedral Sb (space group R-3m)."]}}, {"method": "r²SCAN, corrected for spin–orbit coupling", "program": "our DFT code", "structure_from": "r²SCAN", "spin_orbit_shift_from": {"formation energy": "r²SCAN+SOC in our DFT code"}, "values": {"formation energy": -0.988}, "vCPU_hours": 0.014, "longest_run": "Our DFT code, r²SCAN+SOC single point with band energies (3 atoms, 6×6×6 k-mesh, bands at 10 k-points): 13 s on 4 vCPUs (Intel Xeon)", "notes_on_the_results": {"notes": ["Its formation energy is from hcp Y (space group P6_3/mmc, ferromagnetic in r²SCAN, unlike the real metal; the moments lower it by about 40 meV per atom), ferromagnetic fcc Ni (space group Fm-3m) and rhombohedral Sb (space group R-3m)."]}}], "hybrid functionals": [{"method": "HSE06", "program": "our DFT code", "values": {"formation energy": -1.073}, "volume_above_measured_percent": 0.2, "vCPU_hours": 0.38, "longest_run": "Our DFT code, HSE06 relaxation (3 atoms, 5×5×5 k-mesh, 4 steps): 25 s on 16 vCPUs (Intel Xeon)", "notes_on_the_results": {"notes": ["Its formation energy is from hcp Y (space group P6_3/mmc, ferromagnetic in the lowest state that our search found in HSE06, unlike the real metal; the moments lower it by about 50 meV per atom), fcc Ni (space group Fm-3m, antiferromagnetic in the lowest state that our search found in HSE06, unlike the real metal) and rhombohedral Sb (space group R-3m)."]}}, {"method": "HSE06+D3", "program": "our DFT code", "values": {"formation energy": -1.163}, "volume_above_measured_percent": -4.8, "vCPU_hours": 0.59, "longest_run": "Our DFT code, HSE06+D3 relaxation (3 atoms, 5×5×5 k-mesh, 5 steps): 52 s on 16 vCPUs (Intel Xeon)", "notes_on_the_results": {"notes": ["Its formation energy is from hcp Y (space group P6_3/mmc, antiferromagnetic in the lowest state that our search found in HSE06+D3, unlike the real metal), ferromagnetic fcc Ni (space group Fm-3m) and rhombohedral Sb (space group R-3m)."]}}, {"method": "HSEsol", "program": "our DFT code", "values": {"formation energy": -1.121}, "volume_above_measured_percent": -2.6, "vCPU_hours": 0.42, "longest_run": "Our DFT code, HSEsol single point with band energies (3 atoms, 6×6×6 k-mesh, bands at 1 k-point): 28 s on 16 vCPUs (AMD EPYC)", "notes_on_the_results": {"notes": ["Its formation energy is from hcp Y (space group P6_3/mmc, ferromagnetic in the lowest state that our search found in HSEsol, unlike the real metal), ferromagnetic fcc Ni (space group Fm-3m) and rhombohedral Sb (space group R-3m)."]}}, {"method": "PBE0", "program": "our DFT code", "values": {"formation energy": -1.096}, "volume_above_measured_percent": 0.2, "vCPU_hours": 0.42, "longest_run": "Our DFT code, PBE0 single point (3 atoms, 5×5×5 k-mesh, spin-polarised): 33 s on 16 vCPUs (Intel Xeon)", "notes_on_the_results": {"notes": ["Its formation energy is from hcp Y (space group P6_3/mmc, ferromagnetic in the lowest state that our search found in PBE0, unlike the real metal), fcc Ni (space group Fm-3m, antiferromagnetic in the lowest state that our search found in PBE0, unlike the real metal) and rhombohedral Sb (space group R-3m)."]}}, {"method": "r²SCAN0", "program": "our DFT code", "values": {"formation energy": -1.086}, "volume_above_measured_percent": -0.4, "vCPU_hours": 0.43, "longest_run": "Our DFT code, r²SCAN0 relaxation (3 atoms, 5×5×5 k-mesh, 4 steps): 27 s on 16 vCPUs (AMD EPYC)", "notes_on_the_results": {"notes": ["Its formation energy is from hcp Y (space group P6_3/mmc, antiferromagnetic in the lowest state that our search found in r²SCAN0, unlike the real metal), fcc Ni (space group Fm-3m, antiferromagnetic in the lowest state that our search found in r²SCAN0, unlike the real metal) and rhombohedral Sb (space group R-3m)."]}}, {"method": "r²SCANh", "program": "our DFT code", "values": {"formation energy": -1.053}, "volume_above_measured_percent": 0.3, "vCPU_hours": 0.72, "longest_run": "Our DFT code, r²SCANh relaxation (3 atoms, 5×5×5 k-mesh, 4 steps): 54 s on 16 vCPUs (AMD EPYC)", "notes_on_the_results": {"notes": ["Its formation energy is from hcp Y (space group P6_3/mmc, ferromagnetic in the lowest state that our search found in r²SCANh, unlike the real metal; the moments lower it by about 75 meV per atom), ferromagnetic fcc Ni (space group Fm-3m) and rhombohedral Sb (space group R-3m)."]}}, {"method": "HSE06, corrected for spin–orbit coupling", "program": "our DFT code", "structure_from": "HSE06", "spin_orbit_shift_from": {"formation energy": "r²SCAN+SOC in our DFT code"}, "values": {"formation energy": -1.071}, "vCPU_hours": 0.16, "longest_run": "Our DFT code, HSE06+SOC single point with band energies (3 atoms, 4×4×4 k-mesh, bands at 1 k-point): 34 s on 16 vCPUs (Intel Xeon)", "notes_on_the_results": {"notes": ["Its formation energy is from hcp Y (space group P6_3/mmc, ferromagnetic in the lowest state that our search found in HSE06, unlike the real metal; the moments lower it by about 50 meV per atom), fcc Ni (space group Fm-3m, antiferromagnetic in the lowest state that our search found in HSE06, unlike the real metal) and rhombohedral Sb (space group R-3m)."]}}]}, "without_a_value": [{"methods": ["B3LYP in our DFT code"], "why": "It ran, and gave no value of this that we count. Its report says: Elemental Sb couldn't be calculated in B3LYP, so there is no formation energy."}, {"methods": ["AM05 in VASP"], "why": "Our set-up doesn't run it."}, {"methods": ["optB88-vdW in VASP"], "why": "Our set-up doesn't run it."}, {"methods": ["r²SCAN in VASP"], "why": "It gave no result. The structure did not settle into a minimum."}, {"methods": ["PBE+U in our DFT code"], "why": "It ran, and gave no value of this that we count."}, {"methods": ["SCAN in VASP"], "why": "Our set-up doesn't run it."}, {"methods": ["r²SCAN-L in VASP"], "why": "Our set-up doesn't run it."}, {"methods": ["OFR2 in VASP"], "why": "Our set-up doesn't run it."}]}